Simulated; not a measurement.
{"formula": "Ba3Cu2As4", "space_group": "C2/m", "property": "surface energy and work function", "of": {"face": "(1 0 0)", "termination": "half a plane of Ba, with As at 1.07 Å beneath it as cut"}, "method": {"name": "r²SCAN+rVV10 on a slab", "program": "dft", "known_error": "In our r²SCAN tests, work functions were 0.2 eV too low on average and up to 0.7 (37 faces of 16 crystals), and five elements' mean surface energies within 21% of measurement; compounds' are untested."}, "notes": ["The surface stress is rough: in our test on one face of a metal, it went from 0.8 to 1.9 N/m with the mesh and the thickness.", "The cut leaves half of one plane on each side, and a face that ends in a whole plane can have very different values.", "The cut breaks 20.4 Ba–As (3.26 to 3.53 Å) bonds per nm², for the two new faces together.", "The slab is bare and stoichiometric. A learned potential (PET-OMat) chose its cut and starting positions, from which r²SCAN+rVV10 relaxed it. A reconstruction may have been missed, and no other thickness was tried."], "caution": "The crystal's structure or ground state is in some doubt; see the notes after the results.", "values": {"surface_energy_J_per_m2": 0.84, "work_function_eV": 2.42, "tensile_surface_stress_averaged_over_directions_N_per_m": 0.7, "outer_atoms_move_out_from_slab_middle_A": {"Ba": -0.18}}, "structure": {"cell": {"a": 12.22, "b": 4.283, "c": 9.177, "beta": 100.45}, "sites": [["Ba", "2a", 0, 0, 0], ["Ba", "4i", 0.3614, 0, 0.3449], ["Cu", "4i", 0.3683, 0, 0.729], ["As", "4i", 0.0895, 0, 0.3575], ["As", "4i", 0.277, 0, 0.9374]], "relaxed_in": "r²SCAN+rVV10", "starting_structure": "a calculated one from the Alexandria database", "slab": {"atoms": 54, "thickness_A": 18.0, "surface_cell": {"a": 8.57, "b": 9.18, "gamma": 90.0}}}, "ground_state": {"method": "r²SCAN+rVV10", "program": "dft", "energy_above_hull_meV_per_atom": 14, "magnetic_order": "none"}, "notes_on_the_results": {"notes": ["Another cut of this face gives 0.96 J/m², as the mean of its two sides.", "The remaining notes are on the crystal's structure and ground state.", "The ground state's bands, in r²SCAN+rVV10, touch or overlap only slightly, and that functional can close a real gap."]}, "run_times": {"this_property": ["The learned potential PET-OMat, first guess at the structure, which DFT may not use (9 atoms): 7 s on 4 vCPUs (Intel Xeon).", "The learned potential PET-OMat, screening and relaxations of candidate slabs, 3 runs (at most 112 atoms): from 29 s (1 face) to 3.4 min (15 faces) on 16 vCPUs, summing to 4.4 min.", "r²SCAN+rVV10 relaxation in a fixed cell, 4 runs (cell with vacuum): from 29 s (18 atoms, 81 k-points, 5 steps) to 2.2 min (27 atoms, 36 k-points, 6 steps) on 16 vCPUs, summing to 4.8 min.", "r²SCAN+rVV10 single point, 8 runs: from 19 s (9 atoms, 1,352 k-points) to 2.7 min (54 atoms, 42 k-points, cell with vacuum) on 16 vCPUs, summing to 12 min.", "Together these used 5.7 vCPU-hours.", "These runs were for 4 cuts of its faces together."]}}